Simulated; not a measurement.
{"formula": "Mo2C", "space_group": "R-3m", "property": "relaxed structure and formation energy", "method": {"name": "r²SCAN", "program": "dft", "known_error": "On alloys and other crystals with few anions or none in our tests, it missed measured formation enthalpies by 0.05 eV per atom and volumes by 1.5% on average. Its competing phases and elements may have used any of our builds. Put on one zero, their energies agreed within 0.13 meV per atom in nine of ten, but about one magnetic run in fifty ended in another state."}, "notes": ["A learned potential took the relaxation's first steps, and DFT finished it. No distortion of lower symmetry was looked for, except any that an order of spins or orbitals brings, so the crystal may be unstable against one.", "The hull is built from a list of measured and predicted phases of these elements, in the same method. Most of those were relaxed by a learned potential and then loosely by DFT, which in a few left the potential's cell as it was.", "In our tests the cohesive energies of 22 transition metals missed by 0.4 eV per atom on average, and a compound carries its elements' errors in proportion.", "The states at the Fermi level are averaged over about 0.1 eV.", "The formation energy is relative to bcc Mo and graphite."], "structure": {"cell": {"a": 2.979, "c": 14.483}, "sites": [["Mo", "6c", 0, 0, 0.2484], ["C", "3a", 0, 0, 0]], "relaxed_in": "r²SCAN", "before_relaxation": {"source": "a calculated one from the Alexandria database", "space_group": "R-3m", "cell": {"a": 2.996, "c": 14.56}, "sites": [["Mo", "6c", 0, 0, 0.2487], ["C", "3a", 0, 0, 0]]}}, "values": {"formation_energy_eV_per_atom": -0.063, "energy_above_hull_meV_per_atom": 69, "cohesive_energy_eV_per_atom": 6.35, "band_gap_eV": 0.0, "states_at_fermi_level_per_eV_per_atom": 0.49, "unenhanced_sommerfeld_coefficient_mJ_per_K2_per_mol_of_atoms": 1.16, "density_g_per_cm3": 9.13, "volume_Å3_per_atom": 12.37, "magnetic_order": "none", "dimensions_of_bonding": 3, "is_polar": false, "nearest_neighbours_Å": {"Mo–C": 2.11}, "neighbours": {"Mo": "3 C at 2.11 Å and 12 Mo (3 at 2.93, 6 at 2.98 and 3 at 3.00 Å)", "C": "6 Mo at 2.11 Å [CMo₆ octahedron]"}, "lowest_mixture_of_other_formulas": [{"formula": "MoC", "space_group": "P-6m2", "share_of_atoms": 0.667, "formation_energy_eV_per_atom": -0.159, "structure_is_from": "the Materials Project"}, {"formula": "Mo", "share_of_atoms": 0.333}], "energy_above_that_mixture_meV_per_atom": 43}, "measured": ["Measured on Mo2C (Pbcn): Sommerfeld coefficient 1.87 mJ/(K² mol of atoms) (at a low temperature, from the heat capacity, on a polycrystal).", "Measured on MoC0.5 (α-Mo2C, orthorhombic, Pbcn): Sommerfeld coefficient 2.27 mJ/(K²·mol of atoms) (carbon ordered, low-temperature heat capacity).", "Measured on Mo2C (alpha-Mo2C, orthorhombic, Pbcn): Sommerfeld coefficient 2.27 mJ/(K²·mol of atoms) (polycrystal, nominal composition Mo0.65C0.35, calorimetry).", "Measured on Mo2C (phase not stated): band gap 0 eV (a metal, no gap).", "Measured on MoC0.5 (alloy, β, hexagonal, P63/mmc): band gap 0 eV (a metal, no gap).", "Measured on Mo2C (β, hexagonal, P63/mmc): cohesive energy 7.18 eV per atom (atomization energy from thermochemical data at 298 K).", "Measured on Mo2C (phase not stated): density 9.18 g/cm³ (directly measured density).", "Measured on Mo2C (hexagonal, P63/mmc): density 8.9 g/cm³.", "Measured on Mo2C (phase not stated): density 8.9 g/cm³ (given as specific gravity).", "Measured on Mo2C (phase not stated): formation enthalpy -10.9 kcal/mol (298 K).", "Measured on Mo2C (phase not stated): formation enthalpy -11 kcal/mol (298 K, combustion calorimetry)."], "notes_on_the_results": {"notes": ["Through its 3 C, Mo shares edges with 3 Mo, and corners with 9 Mo (Mo–C–Mo 90 to 180°).", "The crystal lies 69 meV per atom above another structure of this formula, one from the Materials Project in space group Pbcn. That structure has a formation energy of −0.132 eV per atom and 12.4 Å³ per atom, and is listed with 12 atoms in its primitive cell. On its own mesh of k-points, that structure's gap is zero in r²SCAN. The Materials Project or the COD lists a sample in that space group.", "No lower state came from starting with parallel spins."]}, "run_times": {"relaxation_and_ground_state": ["The learned potential PET-MAD, first guess at the structure, which DFT may not use (3 atoms): 10 s on 4 vCPUs (Intel Xeon).", "r²SCAN single point, 4 runs (3 atoms): from 6 s (256 k-points, spin-polarised) to 8 s (864 k-points, spin-polarised, light settings) on 4 vCPUs (AMD EPYC), summing to 26 s.", "r²SCAN relaxation (3 atoms, 1,323 k-points, 6 steps): 10 s on 4 vCPUs (AMD EPYC).", "r²SCAN relaxation (3 atoms, 5,324 k-points, 5 steps): 9 s on 16 vCPUs (AMD EPYC).", "r²SCAN single point with band energies (3 atoms, 1,323 k-points, bands at 522 k-points): 10 s on 4 vCPUs (AMD EPYC).", "Together these used 6.1 vCPU-minutes."]}}